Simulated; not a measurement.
{"formula": "La3Co4Ga2", "space_group": "C2/m", "property": "altermagnetism and spin splitting", "method": {"name": "r²SCAN", "program": "dft", "known_error": "Its classing of a given order agreed with a second analysis for all 137 antiferromagnets in our tests, so it is as sure as the calculated order and structure."}, "notes": ["These values belong to the calculated collinear order, which may well not be the real one, and another order would have others.", "The remaining notes are on the crystal's structure and ground state.", "r²SCAN puts the magnetic metals Cr, Fe and Co too low in energy beside many of their compounds, so one that has been made can seem unstable, most of all where that element is among its competing phases.", "r²SCAN can give a metal moments that are too large, or that the real one lacks, and can choose the wrong order."], "caution": "The crystal's structure or ground state is in some doubt; see the notes after the results.", "structure": {"cell": {"a": 10.836, "b": 4.254, "c": 7.994, "beta": 100.94}, "sites": [["La", "2a", 0, 0, 0], ["La", "4i", 0.3706, 0, 0.6201], ["Co", "4i", 0.0738, 0, 0.6303], ["Co", "4i", 0.2334, 0, 0.9207], ["Ga", "4i", 0.3375, 0, 0.217]], "relaxed_in": "r²SCAN", "starting_structure": "a calculated one from the Alexandria database"}, "values": {"is_altermagnet": false, "largest_spin_moment_within_a_sphere_μB": 1.56}, "ground_state": {"method": "r²SCAN", "program": "dft", "energy_above_hull_meV_per_atom": 99, "magnetic_order": "antiferromagnetic", "kind_of_order_is_decided_in_this_method": false}, "notes_on_the_results": {"notes": ["In the calculated order, spins are parallel out to 4.99 Å, and opposed in all of the Co1–Co1 pairs at 5.14 Å and in all of the Co1–Co2 pairs at 5.17 Å. An element's sites are numbered as they come in the structure. The real crystal's pattern can be another.", "It isn't an altermagnet, since a translation takes one spin's atoms to the other's, which makes the two spins' bands the same at every k-point. None of the orders that were searched is one.", "The remaining notes are on the crystal's structure and ground state.", "The magnetic order is undecided, since the lowest states are too close to rank with confidence."]}}